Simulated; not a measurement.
{"material": "amorphous Ta₀.₉Be₀.₁O₂.₃₅ on GaN", "family": "amorphous insulators on GaN and silicon carbide", "design": {"channel": "GaN", "host": "Ta", "guest": "Be", "share": 0.1, "nitrogen": 0}, "what": "one periodic stack of amorphous Ta₀.₉Be₀.₁O₂.₃₅ and GaN(0001), with two interfaces", "formula": "Be3Ga120Ta28H18N120O82", "method": "Quenched from the melt with the learned potential PET-MAD, and partly relaxed in r²SCAN with the channel's inner planes held. The barriers use this stack's line-up, HSE06 edges for the channel, and dielectric-dependent PBE0 edges for the vibrating glass. The channel is two mirrored halves, whose backs are capped with hydrogen and face each other across a gap.", "check_against_measurements": {"summary": "Barriers for holes were compared with 18 photoemission values from three groups, mostly of simple oxides on GaN. A change of insulator within one group's values was 0.63 eV off, against 1.03 eV for predicting no change, but among the metal oxides alone it was hardly better than predicting no change. Barriers for electrons failed the same check (1.6 eV off, no better than no change), and oxynitrides, the interface's own dipole and the other properties are unchecked.", "properties": {"barrier for holes": {"bar": "missed, with an error in a change of 0.63 eV, where 0.5 was allowed and predicting no change gives 1.03", "least_change_taken_as_resolved": "0.65 eV"}}, "failed": {"barrier for electrons": "an error in a change of 1.63 eV, against a bar of 0.50 and 1.60 for predicting no change"}}, "known_limit": "Against 12 measured cases on GaN and SiC, ten of this method's conduction edges were within about 0.8 eV, as often high as low. MgO's was about 3 eV too low, and that of an oxide of Al and Ti 1.5 eV too high. So a change in the barrier for electrons between insulators was no better than predicting none.", "caveats": ["By our own rule, a cell is partly crystallised if its cations' strongest Bragg peak is over half a perfect crystal's. Glassy ones have 0.15 to 0.4 of it, and some lie between.", "The hybrid's gaps of these glasses can miss those of real films by about 2 eV either way. Silica's is 9.9 eV against a measured 8.9 (Afanas'ev and Stesmans, 2000), and MgO's barriers on GaN are 2.3 eV for holes and 0.1 for electrons, against a measured 1.2 and 2.8 (Supardan and colleagues, 2019)."], "against_photoemission": "This very pair wasn't compared. In the check's Ta₂O₅ on GaN, the insulator's conduction edge over the channel's valence edge is 0.78 eV above one group's measured value, and the barrier for holes is 0.44 eV above one group's measured value. This design may miss by another amount.", "quench_ps": 13.8, "partly_crystallised": false, "strongest_bragg_peak_of_the_cations": 0.275, "barriers_ev": {"electrons": 1.176, "holes": 1.134}, "r2scan_gap_at_one_k_point_ev": 2.306, "largest_force_left_ev_angstrom": 0.108, "structure_from_learned_potential": {"lattice_angstrom": [[9.567, 5.524, 0.0], [-9.567, 5.524, 0.0], [0.0, 0.0, 46.897]], "sites_fractional": [["Ga", 0.9968, 0.5094, 0.6024], ["Ga", 0.1686, 0.8466, 0.5978], ["Ga", 0.0046, 0.0118, 0.5989], ["Ga", 0.1702, 0.347, 0.5972], ["Ga", 0.3356, 0.6778, 0.5962], ["Ga", 0.3341, 0.1722, 0.5978], ["Ga", 0.5069, 0.508, 0.5966], ["Ga", 0.663, 0.8355, 0.5993], ["Ga", 0.4977, 0.0062, 0.5965], ["Ga", 0.6684, 0.3349, 0.5984], ["Ga", 0.8403, 0.6827, 0.5971], ["Ga", 0.8268, 0.1676, 0.6003], ["N", 0.1628, 0.6727, 0.5859], ["N", 0.3342, 0.0082, 0.5831], ["N", 0.1697, 0.1775, 0.5845], ["N", 0.3394, 0.5104, 0.5845], ["N", 0.5044, 0.843, 0.5834], ["N", 0.5035, 0.3385, 0.5843], ["N", 0.6699, 0.6752, 0.5838], ["N", 0.8324, 0.0036, 0.5865], ["N", 0.668, 0.1718, 0.5838], ["N", 0.8321, 0.5077, 0.5862], ["N", 0.0039, 0.8463, 0.583], ["N", 0.9951, 0.3396, 0.5869], ["Ga", 0.1648, 0.667, 0.5436], ["Ga", 0.3333, 0.0009, 0.5423], ["Ga", 0.1669, 0.1674, 0.543], ["Ga", 0.3343, 0.5011, 0.5426], ["Ga", 0.5016, 0.835, 0.5424], ["Ga", 0.5008, 0.3335, 0.5429], ["Ga", 0.6675, 0.6682, 0.5426], ["Ga", 0.8332, 0.0003, 0.5439], ["Ga", 0.6672, 0.1674, 0.5427], ["Ga", 0.8334, 0.5008, 0.5438], ["Ga", 0.0007, 0.8353, 0.5424], ["Ga", 0.9981, 0.3341, 0.5441], ["N", 0.0, 0.5, 0.5293], ["N", 0.1667, 0.8333, 0.5293], ["N", 0.0, 0.0, 0.5293], ["N", 0.1667, 0.3333, 0.5293], ["N", 0.3333, 0.6667, 0.5293], ["N", 0.3333, 0.1667, 0.5293], ["N", 0.5, 0.5, 0.5293], ["N", 0.6667, 0.8333, 0.5293], ["N", 0.5, 0.0, 0.5293], ["N", 0.6667, 0.3333, 0.5293], ["N", 0.8333, 0.6667, 0.5293], ["N", 0.8333, 0.1667, 0.5293], ["Ga", 0.0, 0.5, 0.4875], ["Ga", 0.1667, 0.8333, 0.4875], ["Ga", 0.0, 0.0, 0.4875], ["Ga", 0.1667, 0.3333, 0.4875], ["Ga", 0.3333, 0.6667, 0.4875], ["Ga", 0.3333, 0.1667, 0.4875], ["Ga", 0.5, 0.5, 0.4875], ["Ga", 0.6667, 0.8333, 0.4875], ["Ga", 0.5, 0.0, 0.4875], ["Ga", 0.6667, 0.3333, 0.4875], ["Ga", 0.8333, 0.6667, 0.4875], ["Ga", 0.8333, 0.1667, 0.4875], ["N", 0.1667, 0.6667, 0.4739], ["N", 0.3333, 1.0, 0.4739], ["N", 0.1667, 0.1667, 0.4739], ["N", 0.3333, 0.5, 0.4739], ["N", 0.5, 0.8333, 0.4739], ["N", 0.5, 0.3333, 0.4739], ["N", 0.6667, 0.6667, 0.4739], ["N", 0.8333, 1.0, 0.4739], ["N", 0.6667, 0.1667, 0.4739], ["N", 0.8333, 0.5, 0.4739], ["N", 0.0, 0.8333, 0.4739], ["N", 1.0, 0.3333, 0.4739], ["Ga", 0.1667, 0.6667, 0.4321], ["Ga", 0.3333, 1.0, 0.4321], ["Ga", 0.1667, 0.1667, 0.4321], ["Ga", 0.3333, 0.5, 0.4321], ["Ga", 0.5, 0.8333, 0.4321], ["Ga", 0.5, 0.3333, 0.4321], ["Ga", 0.6667, 0.6667, 0.4321], ["Ga", 0.8333, 1.0, 0.4321], ["Ga", 0.6667, 0.1667, 0.4321], ["Ga", 0.8333, 0.5, 0.4321], ["Ga", 0.0, 0.8333, 0.4321], ["Ga", 1.0, 0.3333, 0.4321], ["N", 0.0, 0.5, 0.4185], ["N", 0.1667, 0.8333, 0.4185], ["N", 0.0, 0.0, 0.4185], ["N", 0.1667, 0.3333, 0.4185], ["N", 0.3333, 0.6667, 0.4185], ["N", 0.3333, 0.1667, 0.4185], ["N", 0.5, 0.5, 0.4185], ["N", 0.6667, 0.8333, 0.4185], ["N", 0.5, 0.0, 0.4185], ["N", 0.6667, 0.3333, 0.4185], ["N", 0.8333, 0.6667, 0.4185], ["N", 0.8333, 0.1667, 0.4185], ["Ga", 0.0, 0.5, 0.3768], ["Ga", 0.1667, 0.8333, 0.3768], ["Ga", 0.0, 0.0, 0.3768], ["Ga", 0.1667, 0.3333, 0.3768], ["Ga", 0.3333, 0.6667, 0.3768], ["Ga", 0.3333, 0.1667, 0.3768], ["Ga", 0.5, 0.5, 0.3768], ["Ga", 0.6667, 0.8333, 0.3768], ["Ga", 0.5, 0.0, 0.3768], ["Ga", 0.6667, 0.3333, 0.3768], ["Ga", 0.8333, 0.6667, 0.3768], ["Ga", 0.8333, 0.1667, 0.3768], ["N", 0.1667, 0.6667, 0.3631], ["N", 0.3333, 1.0, 0.3631], ["N", 0.1667, 0.1667, 0.3631], ["N", 0.3333, 0.5, 0.3631], ["N", 0.5, 0.8333, 0.3631], ["N", 0.5, 0.3333, 0.3631], ["N", 0.6667, 0.6667, 0.3631], ["N", 0.8333, 1.0, 0.3631], ["N", 0.6667, 0.1667, 0.3631], ["N", 0.8333, 0.5, 0.3631], ["N", 0.0, 0.8333, 0.3631], ["N", 1.0, 0.3333, 0.3631], ["H", 0.3333, 1.0, 0.3414], ["H", 0.1667, 0.1667, 0.3414], ["H", 0.3333, 0.5, 0.3414], ["H", 0.5, 0.8333, 0.3414], ["H", 0.6667, 0.6667, 0.3414], ["H", 0.6667, 0.1667, 0.3414], ["H", 0.8333, 0.5, 0.3414], ["H", 0.0, 0.8333, 0.3414], ["H", 1.0, 0.3333, 0.3414], ["Ga", 0.0008, 0.4986, 0.9986], ["Ga", 0.1648, 0.8307, 0.0008], ["Ga", 0.9934, 0.9964, 0.9991], ["Ga", 0.1619, 0.3257, 0.0012], ["Ga", 0.3266, 0.6593, 0.0016], ["Ga", 0.3304, 0.1642, 0.9997], ["Ga", 0.4949, 0.4986, 0.9989], ["Ga", 0.664, 0.8311, 0.0031], ["Ga", 0.4931, 0.9957, 0.0019], ["Ga", 0.6718, 0.3306, 0.9981], ["Ga", 0.8308, 0.6636, 0.0012], ["Ga", 0.8293, 0.1577, 0.0003], ["N", 0.162, 0.6635, 0.014], ["N", 0.3288, 0.9996, 0.0144], ["N", 0.1631, 0.1592, 0.0137], ["N", 0.3289, 0.4943, 0.0139], ["N", 0.492, 0.8275, 0.0149], ["N", 0.5018, 0.3306, 0.0118], ["N", 0.6642, 0.6619, 0.0147], ["N", 0.835, 0.9982, 0.0162], ["N", 0.6634, 0.1617, 0.0133], ["N", 0.8345, 0.498, 0.0131], ["N", 0.9972, 0.8315, 0.013], ["N", 0.9977, 0.3312, 0.0134], ["Ga", 0.1656, 0.666, 0.0555], ["Ga", 0.3327, 0.0003, 0.0557], ["Ga", 0.1659, 0.1649, 0.0553], ["Ga", 0.3335, 0.4994, 0.0555], ["Ga", 0.499, 0.8327, 0.056], ["Ga", 0.5008, 0.3329, 0.0544], ["Ga", 0.6663, 0.6657, 0.0558], ["Ga", 0.8345, 0.0005, 0.0564], ["Ga", 0.6667, 0.1663, 0.0551], ["Ga", 0.8338, 0.4995, 0.0549], ["Ga", 0.9994, 0.8338, 0.055], ["Ga", 0.9998, 0.3334, 0.055], ["N", 0.0, 0.5, 0.069], ["N", 0.1667, 0.8333, 0.069], ["N", 0.0, 0.0, 0.069], ["N", 0.1667, 0.3333, 0.069], ["N", 0.3333, 0.6667, 0.069], ["N", 0.3333, 0.1667, 0.069], ["N", 0.5, 0.5, 0.069], ["N", 0.6667, 0.8333, 0.069], ["N", 0.5, 0.0, 0.069], ["N", 0.6667, 0.3333, 0.069], ["N", 0.8333, 0.6667, 0.069], ["N", 0.8333, 0.1667, 0.069], ["Ga", 0.0, 0.5, 0.1108], ["Ga", 0.1667, 0.8333, 0.1108], ["Ga", 0.0, 0.0, 0.1108], ["Ga", 0.1667, 0.3333, 0.1108], ["Ga", 0.3333, 0.6667, 0.1108], ["Ga", 0.3333, 0.1667, 0.1108], ["Ga", 0.5, 0.5, 0.1108], ["Ga", 0.6667, 0.8333, 0.1108], ["Ga", 0.5, 0.0, 0.1108], ["Ga", 0.6667, 0.3333, 0.1108], ["Ga", 0.8333, 0.6667, 0.1108], ["Ga", 0.8333, 0.1667, 0.1108], ["N", 0.1667, 0.6667, 0.1244], ["N", 0.3333, 1.0, 0.1244], ["N", 0.1667, 0.1667, 0.1244], ["N", 0.3333, 0.5, 0.1244], ["N", 0.5, 0.8333, 0.1244], ["N", 0.5, 0.3333, 0.1244], ["N", 0.6667, 0.6667, 0.1244], ["N", 0.8333, 1.0, 0.1244], ["N", 0.6667, 0.1667, 0.1244], ["N", 0.8333, 0.5, 0.1244], ["N", 0.0, 0.8333, 0.1244], ["N", 1.0, 0.3333, 0.1244], ["Ga", 0.1667, 0.6667, 0.1661], ["Ga", 0.3333, 1.0, 0.1661], ["Ga", 0.1667, 0.1667, 0.1661], ["Ga", 0.3333, 0.5, 0.1661], ["Ga", 0.5, 0.8333, 0.1661], ["Ga", 0.5, 0.3333, 0.1661], ["Ga", 0.6667, 0.6667, 0.1661], ["Ga", 0.8333, 1.0, 0.1661], ["Ga", 0.6667, 0.1667, 0.1661], ["Ga", 0.8333, 0.5, 0.1661], ["Ga", 0.0, 0.8333, 0.1661], ["Ga", 1.0, 0.3333, 0.1661], ["N", 0.0, 0.5, 0.1798], ["N", 0.1667, 0.8333, 0.1798], ["N", 0.0, 0.0, 0.1798], ["N", 0.1667, 0.3333, 0.1798], ["N", 0.3333, 0.6667, 0.1798], ["N", 0.3333, 0.1667, 0.1798], ["N", 0.5, 0.5, 0.1798], ["N", 0.6667, 0.8333, 0.1798], ["N", 0.5, 0.0, 0.1798], ["N", 0.6667, 0.3333, 0.1798], ["N", 0.8333, 0.6667, 0.1798], ["N", 0.8333, 0.1667, 0.1798], ["Ga", 0.0, 0.5, 0.2215], ["Ga", 0.1667, 0.8333, 0.2215], ["Ga", 0.0, 0.0, 0.2215], ["Ga", 0.1667, 0.3333, 0.2215], ["Ga", 0.3333, 0.6667, 0.2215], ["Ga", 0.3333, 0.1667, 0.2215], ["Ga", 0.5, 0.5, 0.2215], ["Ga", 0.6667, 0.8333, 0.2215], ["Ga", 0.5, 0.0, 0.2215], ["Ga", 0.6667, 0.3333, 0.2215], ["Ga", 0.8333, 0.6667, 0.2215], ["Ga", 0.8333, 0.1667, 0.2215], ["N", 0.1667, 0.6667, 0.2352], ["N", 0.3333, 1.0, 0.2352], ["N", 0.1667, 0.1667, 0.2352], ["N", 0.3333, 0.5, 0.2352], ["N", 0.5, 0.8333, 0.2352], ["N", 0.5, 0.3333, 0.2352], ["N", 0.6667, 0.6667, 0.2352], ["N", 0.8333, 1.0, 0.2352], ["N", 0.6667, 0.1667, 0.2352], ["N", 0.8333, 0.5, 0.2352], ["N", 0.0, 0.8333, 0.2352], ["N", 1.0, 0.3333, 0.2352], ["H", 0.3333, 1.0, 0.2569], ["H", 0.1667, 0.1667, 0.2569], ["H", 0.3333, 0.5, 0.2569], ["H", 0.5, 0.8333, 0.2569], ["H", 0.6667, 0.6667, 0.2569], ["H", 0.6667, 0.1667, 0.2569], ["H", 0.8333, 0.5, 0.2569], ["H", 0.0, 0.8333, 0.2569], ["H", 1.0, 0.3333, 0.2569], ["O", 0.1256, 0.9624, 0.9125], ["Ta", 0.8726, 0.2872, 0.7244], ["Ta", 0.1875, 0.7153, 0.8622], ["O", 0.1542, 0.2337, 0.9084], ["O", 0.1509, 0.7088, 0.9061], ["O", 0.8689, 0.7564, 0.6341], ["Ta", 0.873, 0.339, 0.9364], ["O", 0.3589, 0.7227, 0.6335], ["O", 0.8882, 0.5231, 0.8509], ["O", 0.0443, 0.284, 0.731], ["O", 0.8589, 0.7178, 0.8843], ["O", 0.9689, 0.5294, 0.6411], ["O", 0.0037, 0.262, 0.8618], ["Be", 0.1015, 0.2146, 0.6502], ["O", 0.8003, 0.3837, 0.7454], ["O", 0.6522, 0.4508, 0.7849], ["O", 0.7697, 0.1332, 0.6388], ["O", 0.8547, 0.1778, 0.9104], ["Ta", 0.8264, 0.0182, 0.9368], ["O", 0.0199, 0.498, 0.9581], ["O", 0.5421, 0.2263, 0.6887], ["Ta", 0.7142, 0.6998, 0.6632], ["O", 0.3272, 0.4913, 0.919], ["Ta", 0.6442, 0.6261, 0.9416], ["O", 0.4915, 0.4449, 0.9587], ["O", 0.6514, 0.3012, 0.6391], ["O", 0.7875, 0.0901, 0.8317], ["O", 0.2052, 0.098, 0.856], ["O", 0.6914, 0.8083, 0.9297], ["Ta", 0.5071, 0.8307, 0.9493], ["O", 0.6197, 0.4784, 0.7316], ["O", 0.3017, 0.6736, 0.9614], ["Ta", 0.8007, 0.5601, 0.7533], ["O", 0.487, 0.2126, 0.7556], ["O", 0.4355, 0.2257, 0.8228], ["O", 0.6555, 0.8949, 0.8741], ["O", 0.3594, 0.2227, 0.6364], ["O", 0.8393, 0.7435, 0.7687], ["O", 0.2996, 0.2615, 0.7338], ["Be", 0.0891, 0.044, 0.8319], ["O", 0.2961, 0.5754, 0.68], ["O", 0.1431, 0.0502, 0.6899], ["Be", 0.2067, 0.4298, 0.6674], ["O", 0.3944, 0.2571, 0.9022], ["O", 0.9705, 0.4517, 0.6982], ["O", 0.0067, 0.0236, 0.7395], ["O", 0.1332, 0.609, 0.8284], ["O", 0.3964, 0.9971, 0.9081], ["O", 0.6235, 0.9895, 0.9242], ["Ta", 0.7607, 0.5103, 0.88], ["O", 0.7963, 0.1506, 0.7538], ["Ta", 0.9459, 0.4769, 0.8138], ["Ta", 0.9309, 0.5722, 0.6781], ["Ta", 0.4864, 0.304, 0.7212], ["O", 0.4849, 0.0265, 0.6348], ["O", 0.1713, 0.3617, 0.636], ["O", 0.7327, 0.3275, 0.9609], ["O", 0.5295, 0.6805, 0.9689], ["O", 0.8766, 0.1932, 0.9614], ["O", 0.8952, 0.6258, 0.7198], ["O", 0.7574, 0.177, 0.6956], ["O", 0.737, 0.5367, 0.6729], ["O", 0.6614, 0.1245, 0.874], ["Ta", 0.5148, 0.3477, 0.6563], ["O", 0.9476, 0.9835, 0.8499], ["O", 0.0993, 0.8232, 0.8589], ["O", 0.814, 0.9874, 0.7876], ["Ta", 0.8217, 0.0757, 0.8694], ["Ta", 0.0469, 0.9133, 0.6619], ["O", 0.0262, 0.0621, 0.6386], ["Ta", 0.6243, 0.1142, 0.662], ["Ta", 0.5255, 0.9526, 0.8866], ["O", 0.6289, 0.7895, 0.6388], ["O", 0.8124, 0.4189, 0.9066], ["Ta", 0.5657, 0.2624, 0.7938], ["O", 0.5953, 0.3907, 0.8617], ["O", 0.7956, 0.6508, 0.962], ["Ta", 0.3849, 0.2628, 0.8616], ["O", 0.4392, 0.9509, 0.9636], ["O", 0.2004, 0.3152, 0.9637], ["O", 0.064, 0.4153, 0.9147], ["O", 0.4301, 0.3775, 0.688], ["O", 0.9527, 0.9987, 0.9604], ["O", 0.2225, 0.5668, 0.8782], ["O", 0.9397, 0.5784, 0.784], ["Ta", 0.9352, 0.9361, 0.7744], ["O", 0.3191, 0.1488, 0.958], ["O", 0.3722, 0.8512, 0.8587], ["Ta", 0.0019, 0.9017, 0.8801], ["Ta", 0.4547, 0.7388, 0.6668], ["O", 0.0796, 0.0054, 0.8007], ["Ta", 0.1606, 0.3674, 0.8826], ["Ta", 0.7813, 0.1538, 0.794], ["O", 0.4127, 0.758, 0.9134], ["Ta", 0.1281, 0.1836, 0.7164], ["O", 0.5725, 0.6822, 0.6877], ["O", 0.5574, 0.5169, 0.6357], ["O", 0.9017, 0.9891, 0.9006], ["O", 0.5901, 0.0964, 0.7916], ["O", 0.1651, 0.9176, 0.633], ["O", 0.1266, 0.2734, 0.6811], ["Ta", 0.3155, 0.3248, 0.9342], ["O", 0.6375, 0.5356, 0.9085], ["O", 0.8623, 0.8432, 0.6825], ["O", 0.6853, 0.947, 0.971], ["O", 0.0645, 0.7608, 0.6782], ["Ta", 0.2698, 0.9821, 0.9361], ["O", 0.1628, 0.8405, 0.9615], ["O", 0.7502, 0.3166, 0.8126], ["Ta", 0.215, 0.6006, 0.9246], ["O", 0.5248, 0.9243, 0.6802], ["O", 0.9684, 0.3301, 0.7989], ["O", 0.3167, 0.3849, 0.8591]]}, "structure_after_r2scan": {"lattice_angstrom": [[9.567, 5.524, 0.0], [-9.567, 5.524, 0.0], [0.0, 0.0, 46.897]], "sites_fractional": [["Ga", 0.9949, 0.5046, 0.6022], ["Ga", 0.1678, 0.8418, 0.5976], ["Ga", 0.0028, 0.0064, 0.5988], ["Ga", 0.168, 0.3417, 0.5976], ["Ga", 0.3341, 0.6734, 0.5961], ["Ga", 0.333, 0.1692, 0.5974], ["Ga", 0.5055, 0.5035, 0.5967], ["Ga", 0.6612, 0.8307, 0.5995], ["Ga", 0.4966, 0.0025, 0.5965], ["Ga", 0.6667, 0.3304, 0.5985], ["Ga", 0.8388, 0.6778, 0.5968], ["Ga", 0.8248, 0.1628, 0.6002], ["N", 0.1616, 0.6686, 0.5857], ["N", 0.333, 0.005, 0.5832], ["N", 0.1678, 0.1733, 0.5845], ["N", 0.3376, 0.5056, 0.5847], ["N", 0.5031, 0.8391, 0.5836], ["N", 0.5026, 0.3352, 0.584], ["N", 0.6684, 0.6711, 0.5838], ["N", 0.8309, 0.9992, 0.5864], ["N", 0.6666, 0.168, 0.5837], ["N", 0.8306, 0.5034, 0.5859], ["N", 0.003, 0.8425, 0.583], ["N", 0.9938, 0.3356, 0.5869], ["Ga", 0.1647, 0.6665, 0.5436], ["Ga", 0.3332, 0.0007, 0.5423], ["Ga", 0.1667, 0.167, 0.543], ["Ga", 0.334, 0.5004, 0.5428], ["Ga", 0.5015, 0.8347, 0.5426], ["Ga", 0.5007, 0.3333, 0.5428], ["Ga", 0.6672, 0.6678, 0.5427], ["Ga", 0.8328, 0.9997, 0.544], ["Ga", 0.667, 0.167, 0.5427], ["Ga", 0.8331, 0.5002, 0.5437], ["Ga", 0.0007, 0.8351, 0.5424], ["Ga", 0.998, 0.3337, 0.5442], ["N", 0.0, 0.5, 0.5293], ["N", 0.1667, 0.8333, 0.5293], ["N", 0.0, 0.0, 0.5293], ["N", 0.1667, 0.3333, 0.5293], ["N", 0.3333, 0.6667, 0.5293], ["N", 0.3333, 0.1667, 0.5293], ["N", 0.5, 0.5, 0.5293], ["N", 0.6667, 0.8333, 0.5293], ["N", 0.5, 0.0, 0.5293], ["N", 0.6667, 0.3333, 0.5293], ["N", 0.8333, 0.6667, 0.5293], ["N", 0.8333, 0.1667, 0.5293], ["Ga", 0.0, 0.5, 0.4875], ["Ga", 0.1667, 0.8333, 0.4875], ["Ga", 0.0, 0.0, 0.4875], ["Ga", 0.1667, 0.3333, 0.4875], ["Ga", 0.3333, 0.6667, 0.4875], ["Ga", 0.3333, 0.1667, 0.4875], ["Ga", 0.5, 0.5, 0.4875], ["Ga", 0.6667, 0.8333, 0.4875], ["Ga", 0.5, 0.0, 0.4875], ["Ga", 0.6667, 0.3333, 0.4875], ["Ga", 0.8333, 0.6667, 0.4875], ["Ga", 0.8333, 0.1667, 0.4875], ["N", 0.1667, 0.6667, 0.4739], ["N", 0.3333, 1.0, 0.4739], ["N", 0.1667, 0.1667, 0.4739], ["N", 0.3333, 0.5, 0.4739], ["N", 0.5, 0.8333, 0.4739], ["N", 0.5, 0.3333, 0.4739], ["N", 0.6667, 0.6667, 0.4739], ["N", 0.8333, 1.0, 0.4739], ["N", 0.6667, 0.1667, 0.4739], ["N", 0.8333, 0.5, 0.4739], ["N", 0.0, 0.8333, 0.4739], ["N", 1.0, 0.3333, 0.4739], ["Ga", 0.1667, 0.6667, 0.4321], ["Ga", 0.3333, 1.0, 0.4321], ["Ga", 0.1667, 0.1667, 0.4321], ["Ga", 0.3333, 0.5, 0.4321], ["Ga", 0.5, 0.8333, 0.4321], ["Ga", 0.5, 0.3333, 0.4321], ["Ga", 0.6667, 0.6667, 0.4321], ["Ga", 0.8333, 1.0, 0.4321], ["Ga", 0.6667, 0.1667, 0.4321], ["Ga", 0.8333, 0.5, 0.4321], ["Ga", 0.0, 0.8333, 0.4321], ["Ga", 1.0, 0.3333, 0.4321], ["N", 0.0, 0.5, 0.4185], ["N", 0.1667, 0.8333, 0.4185], ["N", 0.0, 0.0, 0.4185], ["N", 0.1667, 0.3333, 0.4185], ["N", 0.3333, 0.6667, 0.4185], ["N", 0.3333, 0.1667, 0.4185], ["N", 0.5, 0.5, 0.4185], ["N", 0.6667, 0.8333, 0.4185], ["N", 0.5, 0.0, 0.4185], ["N", 0.6667, 0.3333, 0.4185], ["N", 0.8333, 0.6667, 0.4185], ["N", 0.8333, 0.1667, 0.4185], ["Ga", 0.0, 0.5, 0.3768], ["Ga", 0.1667, 0.8333, 0.3768], ["Ga", 0.0, 0.0, 0.3768], ["Ga", 0.1667, 0.3333, 0.3768], ["Ga", 0.3333, 0.6667, 0.3768], ["Ga", 0.3333, 0.1667, 0.3768], ["Ga", 0.5, 0.5, 0.3768], ["Ga", 0.6667, 0.8333, 0.3768], ["Ga", 0.5, 0.0, 0.3768], ["Ga", 0.6667, 0.3333, 0.3768], ["Ga", 0.8333, 0.6667, 0.3768], ["Ga", 0.8333, 0.1667, 0.3768], ["N", 0.1667, 0.6667, 0.3631], ["N", 0.3333, 1.0, 0.3631], ["N", 0.1667, 0.1667, 0.3631], ["N", 0.3333, 0.5, 0.3631], ["N", 0.5, 0.8333, 0.3631], ["N", 0.5, 0.3333, 0.3631], ["N", 0.6667, 0.6667, 0.3631], ["N", 0.8333, 1.0, 0.3631], ["N", 0.6667, 0.1667, 0.3631], ["N", 0.8333, 0.5, 0.3631], ["N", 0.0, 0.8333, 0.3631], ["N", 1.0, 0.3333, 0.3631], ["H", 0.3333, 1.0, 0.3414], ["H", 0.1667, 0.1667, 0.3414], ["H", 0.3333, 0.5, 0.3414], ["H", 0.5, 0.8333, 0.3414], ["H", 0.6667, 0.6667, 0.3414], ["H", 0.6667, 0.1667, 0.3414], ["H", 0.8333, 0.5, 0.3414], ["H", 0.0, 0.8333, 0.3414], ["H", 1.0, 0.3333, 0.3414], ["Ga", 0.0031, 0.4974, 0.9982], ["Ga", 0.1683, 0.8324, 0.9992], ["Ga", 0.9969, 0.9959, 0.9992], ["Ga", 0.1641, 0.3247, 0.0016], ["Ga", 0.3279, 0.6587, 0.0013], ["Ga", 0.3335, 0.1635, 0.0003], ["Ga", 0.4974, 0.4981, 0.9987], ["Ga", 0.6677, 0.8308, 0.0031], ["Ga", 0.4959, 0.9954, 0.0015], ["Ga", 0.6748, 0.3296, 0.9976], ["Ga", 0.8327, 0.662, 0.0006], ["Ga", 0.8324, 0.1575, 0.0005], ["N", 0.164, 0.6645, 0.0134], ["N", 0.3316, 0.9984, 0.0144], ["N", 0.1656, 0.1586, 0.014], ["N", 0.3314, 0.4944, 0.0137], ["N", 0.4948, 0.8265, 0.0145], ["N", 0.505, 0.3304, 0.012], ["N", 0.6668, 0.6615, 0.0145], ["N", 0.8379, 0.9982, 0.0161], ["N", 0.6662, 0.1607, 0.0132], ["N", 0.8371, 0.4971, 0.0128], ["N", 0.9998, 0.8301, 0.0125], ["N", 0.0001, 0.3309, 0.0135], ["Ga", 0.1655, 0.6664, 0.0551], ["Ga", 0.3327, 0.9999, 0.0556], ["Ga", 0.1661, 0.1648, 0.0554], ["Ga", 0.3337, 0.4995, 0.0555], ["Ga", 0.4991, 0.8326, 0.0558], ["Ga", 0.5014, 0.3329, 0.0544], ["Ga", 0.6666, 0.6656, 0.0557], ["Ga", 0.8349, 0.0007, 0.0564], ["Ga", 0.6669, 0.1664, 0.055], ["Ga", 0.834, 0.4993, 0.0547], ["Ga", 1.0, 0.8334, 0.0547], ["Ga", 0.0, 0.3336, 0.0551], ["N", 0.0, 0.5, 0.069], ["N", 0.1667, 0.8333, 0.069], ["N", 0.0, 0.0, 0.069], ["N", 0.1667, 0.3333, 0.069], ["N", 0.3333, 0.6667, 0.069], ["N", 0.3333, 0.1667, 0.069], ["N", 0.5, 0.5, 0.069], ["N", 0.6667, 0.8333, 0.069], ["N", 0.5, 0.0, 0.069], ["N", 0.6667, 0.3333, 0.069], ["N", 0.8333, 0.6667, 0.069], ["N", 0.8333, 0.1667, 0.069], ["Ga", 0.0, 0.5, 0.1108], ["Ga", 0.1667, 0.8333, 0.1108], ["Ga", 0.0, 0.0, 0.1108], ["Ga", 0.1667, 0.3333, 0.1108], ["Ga", 0.3333, 0.6667, 0.1108], ["Ga", 0.3333, 0.1667, 0.1108], ["Ga", 0.5, 0.5, 0.1108], ["Ga", 0.6667, 0.8333, 0.1108], ["Ga", 0.5, 0.0, 0.1108], ["Ga", 0.6667, 0.3333, 0.1108], ["Ga", 0.8333, 0.6667, 0.1108], ["Ga", 0.8333, 0.1667, 0.1108], ["N", 0.1667, 0.6667, 0.1244], ["N", 0.3333, 1.0, 0.1244], ["N", 0.1667, 0.1667, 0.1244], ["N", 0.3333, 0.5, 0.1244], ["N", 0.5, 0.8333, 0.1244], ["N", 0.5, 0.3333, 0.1244], ["N", 0.6667, 0.6667, 0.1244], ["N", 0.8333, 1.0, 0.1244], ["N", 0.6667, 0.1667, 0.1244], ["N", 0.8333, 0.5, 0.1244], ["N", 0.0, 0.8333, 0.1244], ["N", 1.0, 0.3333, 0.1244], ["Ga", 0.1667, 0.6667, 0.1661], ["Ga", 0.3333, 1.0, 0.1661], ["Ga", 0.1667, 0.1667, 0.1661], ["Ga", 0.3333, 0.5, 0.1661], ["Ga", 0.5, 0.8333, 0.1661], ["Ga", 0.5, 0.3333, 0.1661], ["Ga", 0.6667, 0.6667, 0.1661], ["Ga", 0.8333, 1.0, 0.1661], ["Ga", 0.6667, 0.1667, 0.1661], ["Ga", 0.8333, 0.5, 0.1661], ["Ga", 0.0, 0.8333, 0.1661], ["Ga", 1.0, 0.3333, 0.1661], ["N", 0.0, 0.5, 0.1798], ["N", 0.1667, 0.8333, 0.1798], ["N", 0.0, 0.0, 0.1798], ["N", 0.1667, 0.3333, 0.1798], ["N", 0.3333, 0.6667, 0.1798], ["N", 0.3333, 0.1667, 0.1798], ["N", 0.5, 0.5, 0.1798], ["N", 0.6667, 0.8333, 0.1798], ["N", 0.5, 0.0, 0.1798], ["N", 0.6667, 0.3333, 0.1798], ["N", 0.8333, 0.6667, 0.1798], ["N", 0.8333, 0.1667, 0.1798], ["Ga", 0.0, 0.5, 0.2215], ["Ga", 0.1667, 0.8333, 0.2215], ["Ga", 0.0, 0.0, 0.2215], ["Ga", 0.1667, 0.3333, 0.2215], ["Ga", 0.3333, 0.6667, 0.2215], ["Ga", 0.3333, 0.1667, 0.2215], ["Ga", 0.5, 0.5, 0.2215], ["Ga", 0.6667, 0.8333, 0.2215], ["Ga", 0.5, 0.0, 0.2215], ["Ga", 0.6667, 0.3333, 0.2215], ["Ga", 0.8333, 0.6667, 0.2215], ["Ga", 0.8333, 0.1667, 0.2215], ["N", 0.1667, 0.6667, 0.2352], ["N", 0.3333, 1.0, 0.2352], ["N", 0.1667, 0.1667, 0.2352], ["N", 0.3333, 0.5, 0.2352], ["N", 0.5, 0.8333, 0.2352], ["N", 0.5, 0.3333, 0.2352], ["N", 0.6667, 0.6667, 0.2352], ["N", 0.8333, 1.0, 0.2352], ["N", 0.6667, 0.1667, 0.2352], ["N", 0.8333, 0.5, 0.2352], ["N", 0.0, 0.8333, 0.2352], ["N", 1.0, 0.3333, 0.2352], ["H", 0.3333, 1.0, 0.2569], ["H", 0.1667, 0.1667, 0.2569], ["H", 0.3333, 0.5, 0.2569], ["H", 0.5, 0.8333, 0.2569], ["H", 0.6667, 0.6667, 0.2569], ["H", 0.6667, 0.1667, 0.2569], ["H", 0.8333, 0.5, 0.2569], ["H", 0.0, 0.8333, 0.2569], ["H", 1.0, 0.3333, 0.2569], ["O", 0.1269, 0.9455, 0.9116], ["Ta", 0.8702, 0.2682, 0.7239], ["Ta", 0.1917, 0.6981, 0.862], ["O", 0.1548, 0.2227, 0.91], ["O", 0.1527, 0.6895, 0.9047], ["O", 0.8658, 0.7448, 0.634], ["Ta", 0.8787, 0.3291, 0.9366], ["O", 0.355, 0.7092, 0.6336], ["O", 0.8616, 0.4992, 0.8487], ["O", 0.0448, 0.2708, 0.7309], ["O", 0.8581, 0.6965, 0.8857], ["O", 0.9628, 0.5175, 0.6408], ["O", 0.0097, 0.2444, 0.862], ["Be", 0.1014, 0.1992, 0.6505], ["O", 0.7905, 0.3598, 0.7439], ["O", 0.6424, 0.4196, 0.7852], ["O", 0.7643, 0.1212, 0.6383], ["O", 0.8582, 0.1673, 0.9105], ["Ta", 0.8333, 0.0093, 0.9365], ["O", 0.0263, 0.4903, 0.958], ["O", 0.5407, 0.2091, 0.6883], ["Ta", 0.7108, 0.6873, 0.6632], ["O", 0.3304, 0.4799, 0.9192], ["Ta", 0.6452, 0.6179, 0.9408], ["O", 0.4927, 0.4383, 0.9591], ["O", 0.6479, 0.2898, 0.6387], ["O", 0.8001, 0.0739, 0.8309], ["O", 0.1927, 0.068, 0.8562], ["O", 0.7045, 0.8008, 0.9287], ["Ta", 0.5102, 0.8271, 0.949], ["O", 0.6078, 0.4547, 0.7325], ["O", 0.3055, 0.6727, 0.961], ["Ta", 0.7899, 0.5345, 0.7534], ["O", 0.479, 0.1852, 0.7559], ["O", 0.4257, 0.1973, 0.8241], ["O", 0.6591, 0.8746, 0.8732], ["O", 0.3583, 0.2145, 0.6361], ["O", 0.8279, 0.7179, 0.7678], ["O", 0.2936, 0.2378, 0.7346], ["Be", 0.0786, 0.0169, 0.8315], ["O", 0.2919, 0.559, 0.6798], ["O", 0.1409, 0.0333, 0.69], ["Be", 0.2017, 0.4117, 0.668], ["O", 0.3732, 0.2073, 0.9057], ["O", 0.9653, 0.4327, 0.6974], ["O", 0.9956, 0.004, 0.7392], ["O", 0.1188, 0.5812, 0.8298], ["O", 0.3979, 0.9762, 0.9063], ["O", 0.6279, 0.9768, 0.9227], ["Ta", 0.7518, 0.4879, 0.8807], ["O", 0.7978, 0.132, 0.7535], ["Ta", 0.9349, 0.4537, 0.8136], ["Ta", 0.9242, 0.5552, 0.6784], ["Ta", 0.4793, 0.2789, 0.7217], ["O", 0.4804, 0.0141, 0.6348], ["O", 0.1672, 0.3462, 0.6364], ["O", 0.7391, 0.3226, 0.9609], ["O", 0.5317, 0.6746, 0.9674], ["O", 0.8796, 0.1847, 0.9616], ["O", 0.8833, 0.6011, 0.7196], ["O", 0.7564, 0.1562, 0.6952], ["O", 0.7308, 0.5211, 0.6724], ["O", 0.6661, 0.104, 0.8725], ["Ta", 0.5137, 0.3368, 0.6565], ["O", 0.9384, 0.9528, 0.8494], ["O", 0.097, 0.7993, 0.8588], ["O", 0.7927, 0.955, 0.7863], ["Ta", 0.8248, 0.0594, 0.869], ["Ta", 0.0433, 0.8965, 0.6621], ["O", 0.0252, 0.0477, 0.6385], ["Ta", 0.6192, 0.099, 0.6622], ["Ta", 0.529, 0.9305, 0.8851], ["O", 0.6248, 0.7777, 0.6388], ["O", 0.8154, 0.4047, 0.906], ["Ta", 0.5548, 0.232, 0.7945], ["O", 0.5815, 0.3482, 0.8658], ["O", 0.7946, 0.6392, 0.9616], ["Ta", 0.3769, 0.2268, 0.8636], ["O", 0.4536, 0.9555, 0.9629], ["O", 0.2002, 0.3112, 0.964], ["O", 0.0664, 0.4045, 0.9143], ["O", 0.4259, 0.3565, 0.6887], ["O", 0.9609, 0.9943, 0.9603], ["O", 0.2323, 0.5525, 0.8777], ["O", 0.9312, 0.5541, 0.7834], ["Ta", 0.92, 0.9105, 0.7736], ["O", 0.324, 0.1503, 0.9594], ["O", 0.3772, 0.8335, 0.8568], ["Ta", 0.0, 0.88, 0.8798], ["Ta", 0.4493, 0.7241, 0.667], ["O", 0.064, 0.982, 0.8], ["Ta", 0.1653, 0.3531, 0.8831], ["Ta", 0.7763, 0.1304, 0.7936], ["O", 0.4188, 0.7445, 0.9129], ["Ta", 0.123, 0.164, 0.7169], ["O", 0.5676, 0.6664, 0.6873], ["O", 0.5541, 0.5055, 0.6357], ["O", 0.9087, 0.9807, 0.9], ["O", 0.5829, 0.0687, 0.7914], ["O", 0.1629, 0.9007, 0.6337], ["O", 0.125, 0.2554, 0.6814], ["Ta", 0.3159, 0.3128, 0.9358], ["O", 0.6264, 0.5182, 0.9079], ["O", 0.859, 0.8299, 0.6826], ["O", 0.691, 0.9376, 0.9699], ["O", 0.0589, 0.7433, 0.6788], ["Ta", 0.284, 0.9931, 0.9336], ["O", 0.1812, 0.855, 0.9602], ["O", 0.7409, 0.2875, 0.8123], ["Ta", 0.2203, 0.588, 0.9245], ["O", 0.5192, 0.9099, 0.6802], ["O", 0.961, 0.31, 0.7981], ["O", 0.3206, 0.3573, 0.8612]]}, "definitions": "The barrier for holes is the channel's valence edge less the insulator's, and that for electrons is the insulator's conduction edge less the channel's. By our own rule, the glass's valence edge passes over one filled level for every 20 anions, which in oxides usually puts it 0.2 to 0.7 eV under the highest, and with nitrogen can put it further. Its conduction edge passes over up to as many empty levels that are spread over fewer than ten atoms.", "run_times": ["r²SCAN and HSE06 on the channel's crystal (4 atoms): 11 s on 16 vCPUs (Intel Xeon).", "melt, quench and vibrations of the glass with PET-MAD, 6 runs (97 atoms): 1,395 to 1,918 s each on 4 vCPUs (AMD EPYC).", "r²SCAN relaxation of the glass in the DFT code, 6 runs (97 atoms): 263 to 558 s each on 16 vCPUs (AMD EPYC, Intel Xeon).", "levels of the glass in the DFT code, once with HSE06 and twice with dielectric-dependent PBE0, 6 runs (97 atoms): 185 to 330 s each on 16 vCPUs (AMD EPYC).", "melt and quench of the insulator on the channel with PET-MAD, 10 runs (281 atoms): 1,075 to 1,841 s each on 16 vCPUs (AMD EPYC).", "r²SCAN relaxation of the stack in the DFT code, 10 runs (371 atoms): 356 to 1,646 s each on 16 vCPUs (Intel Xeon)."]}